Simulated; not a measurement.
{"formula": "NiPd3Si4", "space_group": "P2_1/m", "property": "barrier to an atom's migration", "of": {"atom": "Si", "mechanism": "vacancy", "path": "the easiest"}, "method": {"name": "a search for hops in the learned potential PET-MAD, which gave no path to be calculated in r²SCAN", "program": "UPET 0.3.1 and ASE 3.30", "known_error": "For vacancies in eight pure metals in our tests, plain r²SCAN missed measured barriers by 0.12 eV on average."}, "notes": ["Within one search, any second potential only recalculates the energies, with no atom moved, and its figures aren't given here."], "caution": "Some of these results are doubtful; see the notes after them.", "values": {"barrier_eV": null}, "structure": {"cell": {"a": 5.471, "b": 3.431, "c": 12.009, "beta": 90.19}, "sites": [["Ni", "2e", 0.0029, 0.25, 0.1501], ["Pd", "2e", 0.0065, 0.25, 0.6601], ["Pd", "2e", 0.501, 0.25, 0.0936], ["Pd", "2e", 0.5048, 0.25, 0.5995], ["Si", "2e", 0.1565, 0.25, 0.9619], ["Si", "2e", 0.1767, 0.25, 0.463], ["Si", "2e", 0.6821, 0.25, 0.2787], ["Si", "2e", 0.6971, 0.25, 0.7975]], "relaxed_in": "r²SCAN", "starting_structure": "an ordered model of a disordered alloy, made by putting other elements into a structure from the Materials Project or the Crystallography Open Database and relaxing it with the learned potential PET-OMat"}, "ground_state": {"method": "r²SCAN", "program": "dft", "energy_above_hull_meV_per_atom": 37, "magnetic_order": "none"}, "notes_on_the_results": {"notes": ["No barrier is given, since in the learned potential PET-MAD the atoms round the vacancy rearrange too far for it to be followed from site to site, which can be a sign that the crystal itself is unstable. That rests on structures that the potential relaxed and DFT didn't."]}, "run_times": {"this_property": ["The learned potential PET-MAD, relaxations and nudged elastic bands for a vacancy's hops, unfinished (63 atoms): 2.5 min on 16 vCPUs (Intel Xeon)."]}}